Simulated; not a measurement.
{"formula": "HfAg9", "space_group": "C2/m", "property": "optical response and colour of a metal", "method": {"name": "r²SCAN", "program": "dft", "known_error": "In our tests on 21 metals, its reflectance near 633 nm missed the measured one by 4 percentage points in the median, but by 19 to 28 in copper, TiN and AuAl₂, and in an earlier test by 38 in VN."}, "notes": ["The spectrum is that of independent particles, without local fields or spin–orbit coupling. The free electrons' damping isn't calculated, but taken as 0.1 eV. The transitions between bands are smeared by 0.1 eV, and their lifetimes, which would smooth peaks and dips, are left out.", "A reflectance is a flat surface's at normal incidence, and the colour is that of its mirror reflection in daylight. They and ε are means over polarisations. The film is free-standing and has that mean ε, and the sunlight is AM1.5G. The sphere is far smaller than the wavelength, and a value for a range is a mean over photon energy.", "r²SCAN puts the filled d bands of Ag too high, so any transitions from them begin too low, in a true metal by some tenths of an eV.", "The lowest plasmon is taken as the first energy at which ε₁ rises through zero with an ε₂ under 2, or under 5 if that zero is sharp. The strongest peak of energy loss can lie far higher. Over 8 eV ε₁ often grazes zero, so the plasmon can be many eV wide, and another zero could have counted. Its energy hasn't been tested against measurement."], "values": {"unscreened_plasma_energy_of_free_electrons_eV": 4.52, "least_unscreened_plasma_energy_over_polarisations_eV": 3.95, "polarisation_of_plasmon_and_onset": "in the direction in which the crystal conducts best", "lowest_plasmon_eV": 8.91, "interband_onset_eV": null, "reflectance_percent": {"450 nm": 66, "550 nm": 65, "633 nm": 65, "650 nm": 65}, "permittivity_at_633_nm": {"ε1": -9.4, "ε2": 22}, "interband_ε2": {"0.5 eV": 50, "0.75 eV": 51, "1 eV": 41, "1.25 eV": 36, "1.5 eV": 29, "2 eV": 21, "3 eV": 7.9, "5 eV": 5.2}, "plasmonic_quality_−ε1/ε2_at_633_nm": 0.43, "colour_CIELAB": {"L*": 84, "a*": 1, "b*": 0, "C*": 1}, "sunlight_absorbed_by_an_opaque_piece_percent": 34, "daylight_through_a_10_nm_film_percent": 23, "width_of_hyperbolic_range_eV": 0.0, "absorption_of_a_small_sphere_in_water_um2_per_um3": {"400 to 700 nm": 18, "700 to 1350 nm": 4.3}, "mean_interband_ε2_from_800_to_2500_nm": 41}, "structure": {"cell": {"a": 9.256, "b": 4.045, "c": 9.377, "beta": 90.82}, "sites": [["Hf", "2a", 0, 0, 0], ["Ag", "2d", 0, 0.5, 0.5], ["Ag", "4i", 0.1002, 0, 0.3024], ["Ag", "4i", 0.2011, 0, 0.5997], ["Ag", "4i", 0.299, 0, 0.9003], ["Ag", "4i", 0.4024, 0, 0.2028]], "relaxed_in": "r²SCAN", "starting_structure": "a guess, made by putting other elements into another crystal's structure, and relaxing or resizing it with learned potentials"}, "ground_state": {"method": "r²SCAN", "program": "dft", "energy_above_hull_meV_per_atom": 47, "magnetic_order": "none"}, "notes_on_the_results": {"notes": ["The free electrons' plasma energy is 4.52 eV (4.9 at 43° from a, 4.7 along b and 3.9 at 44° from c). The plasmon is given for light polarised in the direction in which the crystal conducts best. With the transitions between bands, the lowest plasmon lies at 8.91 eV, where that polarisation's ε₁ rises through zero and ε₂, with the free electrons' part, is 1.9.", "For light polarised in the direction in which the crystal conducts best, the ε₂ of the transitions between bands is already over 1 at 0.3 eV, the lowest energy that is looked at, so no onset is given. A clear window, in which it stays under 1 just above the plasmon, is looked for only where the plasmon lies under 5 eV.", "At 633 nm, depending on the polarisation, the reflectance runs from 61 to 67%, a contrast of 5 points by the unrounded values.", "The absorption of a small sphere of it in water has no strong, clear peak between 0.5 and 5 eV, but rises to 78 μm² per μm³ by 5 eV. The sphere's plasmon needs ε₁ near −3.5 and a small ε₂.", "From 0.56 eV to 0.81 eV, ε₁ is negative for one polarisation and positive for another, and that is the widest of several such stretches. But to count as hyperbolic it has to be larger in size than ε₂ in both, and no such range is 0.05 eV wide. Within that stretch it comes nearest at 0.64 eV, where ε is −46 + 45i at 44° from c and 14 + 55i at 44° from a."]}, "run_times": {"this_property": ["r²SCAN single point with independent-particle optics (10 atoms, 384 k-points, 192-point k-mesh for the optics, 157 bands, k·p interpolation between the k-points): 49 s on 16 vCPUs (AMD EPYC)."]}}